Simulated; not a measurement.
{"formula": "Sr3Mg2Ag7", "space_group": "R-3m", "property": "Bader charges", "method": {"name": "r²SCAN, with Bader's analysis of the density", "program": "our DFT code", "known_error": "In our tests on over 100 crystals, our DFT code's and VASP's mean charges of an element differed by 0.01 e in the median, and by about 0.3 e at most, in perchlorates, where our DFT code's match a calculation with all the electrons."}, "notes": ["Sites are numbered by element in the order of the structure's list, and are given only where an element's atoms differ by 0.05 e or more.", "A Bader charge is not an oxidation state: in a salt it's usually smaller, and in an alloy it also counts how the atoms share the space.", "Our own script averages the atoms' charges, and gives any maximum of the density on a bond between two like atoms of a non-metal or metalloid to those atoms.", "Electrons between the atoms, as in an electride, count as an atom's unless the density has a maximum there."], "structure": {"cell": {"a": 5.949, "c": 27.469}, "sites": [["Sr", "3a", 0, 0, 0], ["Sr", "6c", 0, 0, 0.1411], ["Mg", "6c", 0, 0, 0.3321], ["Ag", "3b", 0, 0, 0.5], ["Ag", "18h", 0.1663, 0.8337, 0.415]], "relaxed_in": "r²SCAN", "starting_structure": "a calculated one from the Alexandria database"}, "values": {"mean_charges_e": {"Sr": 1.31, "Mg": 1.37, "Ag": -0.95}, "charges_of_unlike_sites_e": {"Ag1": -0.61, "Ag2": -1.01}, "mean_basin_volumes_Å3": {"Sr": 21.0, "Mg": 8.4, "Ag": 28.7}}, "ground_state": {"method": "r²SCAN", "program": "our DFT code", "energy_above_hull_meV_per_atom": 48, "magnetic_order": "none"}, "run_times": {"this_property": ["Our DFT code, r²SCAN single point with Bader charges (12 atoms, 338 k-points): 28 s on 4 vCPUs (AMD EPYC)."]}}